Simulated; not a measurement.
{"formula": "Fe6Zn2CN", "space_group": "C2/m", "property": "relaxed structure and formation energy", "method": {"name": "r²SCAN", "program": "dft", "known_error": "On magnetic metals in our tests, it missed measured formation enthalpies by 0.08 eV per atom and volumes by 2% on average. Its competing phases and elements may have used any of our builds. Put on one zero, their energies agreed within 0.13 meV per atom in nine of ten, but about one magnetic run in fifty ended in another state."}, "notes": ["A learned potential took the relaxation's first steps, and DFT finished it. No distortion of lower symmetry was looked for, except any that an order of spins or orbitals brings, so the crystal may be unstable against one.", "The hull is built from a list of measured and predicted phases of these elements, in the same method. Most of those were relaxed by a learned potential and then loosely by DFT, which in a few left the potential's cell as it was.", "In our tests the cohesive energies of 22 transition metals missed by 0.4 eV per atom on average, and a compound carries its elements' errors in proportion.", "The states at the Fermi level are averaged over about 0.1 eV.", "A label such as Fe1 counts that element's sites, in the structure's order.", "Our list of phases has no other structure of this formula, so none was compared.", "r²SCAN can give a metal moments that are too large, or that the real one lacks, and can choose the wrong order."], "caution": "Some of these results are doubtful; see the notes after them.", "structure": {"cell": {"a": 5.55, "b": 5.291, "c": 7.66, "beta": 93.73}, "sites": [["Fe", "4e", 0.25, 0.25, 0], ["Fe", "4f", 0.25, 0.25, 0.5], ["Fe", "4i", 0.0012, 0, 0.7496], ["Zn", "4i", 0.498, 0, 0.2474], ["C", "2a", 0, 0, 0], ["N", "2c", 0, 0, 0.5]], "relaxed_in": "r²SCAN", "before_relaxation": {"source": "a calculated one, made by putting other elements into a structure from the Materials Project or the Crystallography Open Database and relaxing it with the learned potential PET-OMat", "space_group": "P4/mmm", "cell": {"a": 3.773, "c": 7.524}, "sites": [["Fe", "2e", 0, 0.5, 0.5], ["Fe", "2f", 0, 0.5, 0], ["Fe", "2g", 0, 0, 0.2508], ["Zn", "2h", 0.5, 0.5, 0.248], ["C", "1a", 0, 0, 0], ["N", "1b", 0, 0, 0.5]]}}, "values": {"formation_energy_eV_per_atom": 0.008, "energy_above_hull_meV_per_atom": 62, "cohesive_energy_eV_per_atom": 4.33, "band_gap_eV": 0.0, "states_at_fermi_level_per_eV_per_atom": 0.51, "unenhanced_sommerfeld_coefficient_mJ_per_K2_per_mol_of_atoms": 1.21, "density_g_per_cm3": 7.28, "volume_Å3_per_atom": 11.22, "magnetic_order": "antiferromagnetic", "kind_of_order_is_decided_in_this_method": true, "net_moment_μB_per_formula_unit": 0.0, "dimensions_of_bonding": 3, "is_polar": false, "nearest_neighbours_Å": {"Fe–N": 1.91, "Fe–C": 1.92, "Fe–Zn": 2.63}, "neighbours": {"Fe1": "2 C at 1.92 Å (180° apart), 4 Zn (2 at 2.63 and 2 at 2.76 Å) and 8 Fe (2 at 2.64, 2 at 2.65 and 4 at 2.78 Å)", "Fe2": "2 N at 1.92 Å (180° apart), 8 Fe (4 at 2.65, 2 at 2.77 and 2 at 2.78 Å) and 4 Zn (2 at 2.66 and 2 at 2.78 Å)", "Fe3": "1 N at 1.91 Å, 1 C at 1.92 Å (N–Fe–C 180°), 8 Fe at 2.64 to 2.78 Å and 4 Zn (2 at 2.65, 1 at 2.77 and 1 at 2.78 Å)", "Zn": "12 Fe at 2.63 to 2.78 Å [cuboctahedron]", "C": "6 Fe at 1.92 Å [CFe₆ octahedron]", "N": "6 Fe (2 at 1.91 and 4 at 1.92 Å) [NFe₆ octahedron]"}, "shortest_distances_of_other_pairs_Å": {"Zn–Zn": 3.79}, "lowest_mixture_of_other_formulas": [{"formula": "Fe8N", "space_group": "I4/mmm", "share_of_atoms": 0.584, "formation_energy_eV_per_atom": -0.06, "structure_is_from": "the Materials Project"}, {"formula": "Fe4Zn9", "space_group": "I-43m", "share_of_atoms": 0.264, "formation_energy_eV_per_atom": -0.031, "structure_is_from": "the Materials Project"}, {"formula": "C", "share_of_atoms": 0.082}, {"formula": "ZnCN2", "space_group": "I-42d", "share_of_atoms": 0.07, "formation_energy_eV_per_atom": -0.149, "structure_is_from": "the Materials Project"}], "energy_above_that_mixture_meV_per_atom": 62}, "notes_on_the_results": {"notes": ["The crystal's relaxation began in space group P4/mmm with 10 atoms in the primitive cell, and didn't keep that symmetry.", "The formation energy is relative to ferromagnetic bcc Fe, hcp Zn, graphite and N₂ molecules.", "Against the structure on which the magnetic orders were first compared, the lowest one's relaxation strains the crystal by up to 5.2%."]}, "run_times": {"relaxation_and_ground_state": ["r²SCAN single point, 16 runs (10 atoms): from 10 s (100 k-points, spin-polarised) to 51 s (384 k-points, spin-polarised, light settings) on 4 vCPUs (AMD EPYC), summing to 5.7 min.", "r²SCAN single point, 15 runs (20 atoms, spin-polarised): from 10 s (192 k-points, light settings) to 35 s (392 k-points) on 16 vCPUs (AMD EPYC), summing to 4.5 min.", "r²SCAN relaxation, 6 runs (spin-polarised): from 12 s (10 atoms, 384 k-points, 6 steps) to 48 s (20 atoms, 245 k-points, 9 steps) on 16 vCPUs (AMD EPYC), summing to 2.8 min.", "r²SCAN single point (10 atoms, 384 k-points, spin-polarised, light settings): 44 s on 4 vCPUs (AMD EPYC).", "r²SCAN single point with band energies (20 atoms, 392 k-points, bands at 304 k-points, spin-polarised): 62 s on 16 vCPUs (AMD EPYC).", "Together these used 2.7 vCPU-hours."]}}